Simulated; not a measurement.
{"formula": "Ca2Pd2GaAl", "space_group": "Ibam", "property": "electric field gradients and quadrupole couplings", "method": {"name": "r²SCAN", "program": "our DFT code", "known_error": "In our tests on 74 crystals, 83 quadrupole couplings of various elements lay typically 10% from the measured ones, and within 25% four times in five, though small ones can be far off."}, "notes": ["The gradients are for atoms at rest. Vzz is the tensor's principal value of largest size. A coupling is the size of eQVzz/h, for the isotope's tabulated quadrupole moment Q (Stone, IAEA, INDC(NDS)-0833, 2021).", "The gradient at Pd is what is left of large parts that cancel. In our repeats of gradients over 0.3 × 10²¹ V/m² that passed our other checks, our DFT code's and VASP's sizes differed by over a quarter at 3 of 36 sites of Pd and 12 of 55 of Pt."], "caution": "Some of these results are doubtful; see the notes after them.", "structure": {"cell": {"a": 6.062, "b": 13.903, "c": 6.089}, "sites": [["Ca", "8j", 0.2441, 0.1722, 0], ["Pd", "8j", 0.2439, 0.4019, 0], ["Ga", "4a", 0, 0, 0.25], ["Al", "4b", 0.5, 0, 0.25]], "relaxed_in": "r²SCAN", "starting_structure": "a calculated one from the Alexandria database"}, "values": {"sites": {"Ca": {"Vzz_1e21_V_per_m2": 0.7, "asymmetry": 0.13, "isotope": "43Ca", "quadrupole_coupling_size_MHz": 0.692, "highest_NQR_line_MHz": 0.148}, "Pd": {"Vzz_1e21_V_per_m2": 1.96, "asymmetry": 0.05, "isotope": "105Pd", "quadrupole_coupling_size_MHz": 31.3, "highest_NQR_line_MHz": 9.4}, "Ga": {"Vzz_1e21_V_per_m2": -2.46, "asymmetry": 0.99, "isotope": "69Ga", "quadrupole_coupling_size_MHz": 10.2, "highest_NQR_line_MHz": 5.86}, "Al": {"Vzz_1e21_V_per_m2": 0.78, "asymmetry": 0.79, "Vzz_axis": "along a", "isotope": "27Al", "quadrupole_coupling_size_MHz": 2.77, "highest_NQR_line_MHz": 0.759}}}, "ground_state": {"method": "r²SCAN", "program": "our DFT code", "energy_above_hull_meV_per_atom": 82, "magnetic_order": "none"}, "notes_on_the_results": {"notes": ["By Löwdin's projections, Al's p orbital along the axis of Vzz holds 0.67 electrons, and the two across it 0.80 each on average. These counts move charge from anions to cations, so they compare only between sites with like neighbours, and to about 0.03 electron. In our tests an imbalance of under 0.2 electron followed the gradient poorly.", "At Ca, Pd and Ga, a coarser mesh of k-points may change the gradient by up to a quarter, or by 0.04 × 10²¹ V/m² where it is small.", "Where the asymmetry is near 1, Vzz's sign and axis say little."]}, "run_times": {"this_property": ["Our DFT code, r²SCAN single point with electric field gradients, 2 runs (12 atoms): 17 s (432 k-points) and 36 s (864 k-points) on 16 vCPUs (Intel Xeon).", "Our DFT code, r²SCAN single point (12 atoms, 432 k-points): 23 s on 16 vCPUs (Intel Xeon).", "Together these used 20 vCPU-minutes."]}}